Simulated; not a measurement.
{"formula": "AgGaSnSe4", "space_group": "I-4", "property": "band gap", "method": {"name": "HSE06, without phonons or spin–orbit coupling, but for the values that name the coupling", "program": "dft", "known_error": "In our tests on 80 compounds of Cu or Ag, HSE06 missed the measured gap by 0.35 eV on average, and was usually too narrow."}, "notes": ["The change that spin–orbit coupling makes to the gap is from HSE06 made self-consistent with it."], "values": {"band_gap_eV": 1.83, "gap_type": "direct", "valence_top_at": "Γ", "conduction_bottom_at": "Γ", "least_direct_gap_eV": 1.83, "band_gap_with_spin_orbit_eV": 1.71, "least_direct_gap_with_spin_orbit_eV": 1.71}, "measured": ["Measured on AgGaSnSe4 (tetragonal): band gap 1.7 eV."], "structure": {"cell": {"a": 5.878, "c": 10.817}, "sites": [["Ag", "2a", 0, 0, 0], ["Ga", "2c", 0, 0.5, 0.25], ["Sn", "2b", 0, 0, 0.5], ["Se", "8g", 0.2379, 0.2498, 0.6432]], "relaxed_in": "r²SCAN+rVV10", "starting_structure": "a calculated one from the Materials Project"}, "ground_state": {"method": "r²SCAN+rVV10", "program": "dft", "energy_above_hull_meV_per_atom": 11, "band_gap_eV": 1.31, "band_gap_with_spin_orbit_eV": 1.21, "magnetic_order": "none"}, "run_times": {"this_property": ["HSE06 single point with band energies (7 atoms, 75 k-points, bands at 4 k-points): 31 s on 16 vCPUs (AMD EPYC).", "HSE06 single point (7 atoms, 3×3×3 k-mesh): 9 s on 16 vCPUs (AMD EPYC).", "HSE06+SOC single point (7 atoms, 3×3×3 k-mesh): 38 s on 16 vCPUs (AMD EPYC).", "Together these used 21 vCPU-minutes."]}}